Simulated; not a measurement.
{"formula": "Ta4Co5As5", "space_group": "I-4", "property": "refractive index and optical absorption", "method": {"name": "r²SCAN by independent particles, moved to HSE06's gap, without excitons, local fields, phonons or spin–orbit coupling", "program": "dft", "known_error": "In our tests on 54 crystals with direct gaps over 1.2 eV, it missed the refractive index measured below the gap by 3% on average, while Abbe numbers were about a quarter too high, and absorption near the edge was often only half the measured."}, "notes": ["The onsets share the error of HSE06's gap. In our tests on eight compounds of Cr, Fe, Co or Ni without moments, HSE06's gap was always wider than the measured one, by 0.5 to 2.3 eV, about as much as it lay above plain r²SCAN's.", "Coordinates of k are in the reciprocal axes of the conventional cell.", "The remaining notes are on the crystal's structure and ground state.", "The gap in r²SCAN is typically 20 to 30% too narrow, by our tests."], "caution": "Some of these results are doubtful; see the notes after them.", "structure": {"cell": {"a": 8.854, "c": 5.656}, "sites": [["Ta", "8g", 0.0979, 0.2003, 0.2517], ["Co", "2a", 0, 0, 0], ["Co", "8g", 0.1061, 0.7095, 0.4876], ["As", "2c", 0, 0.5, 0.25], ["As", "8g", 0.0946, 0.2124, 0.7512]], "relaxed_in": "r²SCAN", "starting_structure": "a calculated one from the Open Quantum Materials Database"}, "values": {"refractive_index_at_long_wavelengths": 3.96, "electronic_permittivity": 15.7, "refractive_index_at_589_nm": 4.89, "refractive_index_at_589_nm_by_polarisation": {"across c": 4.86, "along c": 4.94}, "birefringence_at_long_wavelengths": 0.016, "birefringence_at_589_nm": 0.085, "abbe_number": null, "onset_of_direct_absorption_at_1_per_μm_eV": 2.04, "onset_above_band_gap_eV": 0.17, "onset_of_direct_absorption_at_10_per_μm_eV": 2.32, "direct_absorption_at_589_nm_per_μm": 3.4, "efficiency_of_an_ideal_solar_cell_0.5_μm_thick_by_direct_absorption_percent": 20.2}, "ground_state": {"method": "r²SCAN", "program": "dft", "energy_above_hull_meV_per_atom": 0, "magnetic_order": "none"}, "notes_on_the_results": {"notes": ["Every transition is moved up by 0.57 eV, which makes the least direct gap 1.95 eV, as in HSE06. The band gap in HSE06 is 1.87 eV, and without phonons nothing is absorbed between the two.", "The transition across r²SCAN's least direct gap, at a point near k = (0, 0, 0.61), is weak: its Kane energy 2|p|²/m is 0.05 eV, as a mean over polarisations (0.00 across c and 0.14 along c). The first transition at that point whose mean Kane energy is 1 eV or more lies 1.38 eV higher.", "Up to 9 eV, the mean ε₂, smoothed, has a peak of 28 at 3.7 eV.", "Light of 589 nm lies above the direct gap, so the index there is the real part of a complex one, which we haven't tested and which can change fast with the wavelength. The mean index rises by 0.6343 from 656 to 486 nm, for an Abbe number of 6.1, which doesn't count, since the crystal absorbs at or near those wavelengths.", "Sunlight (AM1.5G) offers 17.7 mA/cm² above the band gap of 1.87 eV, of which a film 500 nm thick on a mirror, with no reflection at its front, absorbs 14.0 by direct transitions. With only the radiative loss of a perfect absorber with that gap, a film's efficiency would be 20.2%."]}, "run_times": {"this_property": ["HSE06 single point with band energies (14 atoms, 81 k-points, bands at 9 k-points): 91 s on 16 vCPUs (AMD EPYC).", "r²SCAN single point with independent-particle optics, 2 runs (14 atoms, 96 k-points): 43 s (1 k-point for the optics, 64 empty bands) and 23 min (91 empty bands) on 4 vCPUs (AMD EPYC).", "Together these used 2.0 vCPU-hours."]}}